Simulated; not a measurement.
{"formula": "KNaAl2Br8", "space_group": "R-3", "property": "orbital make-up of the electronic states", "method": {"name": "r²SCAN+rVV10, with Löwdin's projections of the states", "program": "our DFT code", "known_error": "In our tests on 61 crystals, our DFT code and VASP agreed within 0.05 eV on a centre and 1 point on a share nine times in ten, but another choice of orbitals often changes a share by 10 to 60% of itself, and typically moves a centre by 0.1 eV, or by 0.3 for an early metal's d and 0.7 for a metal's p."}, "notes": ["Our DFT code projects the states on free atoms' orbitals, made orthogonal by Löwdin's method, and our own script averages over energy, so counts and shares are approximate.", "A shell's centre is the mean energy of the middle 80% of its filled states, over all its element's atoms, and its marks are the means around their 10% and 90% points. Its count includes its share of the bonds, so a formally empty shell has one too.", "Energies are from the valence-band top, and states are counted down to −17 eV. A shell may have gaps between its marks, so its centre is a mean and needn't be a level. Weight in a distant band can pull a mark far out, and the centre too.", "The shares of the highest filled and the lowest empty state are means over any states that are degenerate with them. Those within 0.3 eV can differ, since a flatter band nearby can outweigh that state.", "These states are calculated without spin–orbit coupling, which would split Br 4p.", "The remaining notes are on the crystal's structure and ground state.", "The gap of a halide in r²SCAN+rVV10 is typically 25 to 35% too narrow, by our tests."], "caution": "Some of these results are doubtful; see the notes after them.", "values": {"filled_shells": {"K 3p": {"electrons_per_atom": 6.0, "centre_eV": -12.24, "lower_mark_eV": -12.3, "upper_mark_eV": -12.2}, "Al 3p": {"electrons_per_atom": 1.6, "centre_eV": null, "lower_mark_eV": null, "upper_mark_eV": -1.7}, "Br 4p": {"electrons_per_atom": 5.5, "centre_eV": -1.25, "lower_mark_eV": -3.1, "upper_mark_eV": -0.2}}, "shares_within_0.3_eV_of_the_valence_band_top_percent": {"Br 4p": 99, "the rest": 1}, "shares_within_0.3_eV_of_the_conduction_band_bottom_percent": {"Br 4p": 11, "Al 3p": 1, "the rest": 88}, "shares_of_the_highest_filled_state_percent": {"Br 4p": 99, "the rest": 1}, "shares_of_the_lowest_empty_state_percent": {"Br 4p": 9, "the rest": 91}}, "structure": {"cell": {"a": 6.728, "c": 28.563}, "sites": [["K", "3a", 0, 0, 0], ["Na", "3b", 0, 0, 0.5], ["Al", "6c", 0, 0, 0.2527], ["Br", "6c", 0, 0, 0.3332], ["Br", "18f", -0.0051, 0.3538, 0.4393]], "relaxed_in": "r²SCAN+rVV10", "starting_structure": "a calculated one from the Alexandria database"}, "ground_state": {"method": "r²SCAN+rVV10", "program": "our DFT code", "energy_above_hull_meV_per_atom": 8, "magnetic_order": "none"}, "notes_on_the_results": {"notes": ["Part of Al 3p lies far down, among the s bands, which pull its lower mark down to −13.6 eV, and can pull its centre too, which comes out at −6.22 eV, so neither is given as a value.", "The highest energy at which K 3p holds most of the states is −12.21 eV, and the next band begins 7.75 eV above that.", "The rest of the states lies in shells that aren't named, such as most elements' outer s, or in no orbital, as between the atoms. At the conduction-band bottom it is so large that the named shells are a poor description. Most metals' empty p shells aren't projected on, so their neighbours' counts and shares take in part of that weight."]}, "run_times": {"this_property": ["Our DFT code, r²SCAN+rVV10 single point with density of states (12 atoms, 5×5×5 k-mesh, 10×10×10 k-mesh for the density of states): 37 s on 16 vCPUs (Intel Xeon)."]}}